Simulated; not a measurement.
{"formula": "Cs2CuI8", "space_group": "P-1", "property": "magnetic ground state among collinear orders", "method": {"name": "r²SCAN+rVV10", "program": "dft", "known_error": "On insulators without a U in our tests, it told rightly whether a magnet has a net moment or is an antiferromagnet in 124 of 135, missed measured ordered moments by 0.4 μB on average, and gave an order to 9 of 22 that really have none. Its competing phases and elements may have used any of our builds. Put on one zero, their energies agreed within 0.13 meV per atom in nine of ten, but about one magnetic run in fifty ended in another state."}, "notes": ["The moments are spins alone, and a site's is that within a sphere whose radius is about 0.4 of its atom's shortest bond.", "A label such as I3 counts that element's sites, in the structure's order.", "The values with spin–orbit coupling rest on a further run, with no atom moved and the spins started along c. All the others leave it out.", "r²SCAN binds monovalent Cu in halides too weakly against divalent Cu and the metal, by 0.3 to 0.5 eV for each Cu atom in our tests against measurement. So it makes the real CuCl, CuBr and CuI unstable, and halides with less Cu too stable.", "Without a U, the gap in r²SCAN+rVV10 of a compound with moments on an open d shell can be several times too narrow."], "caution": "Some of these results are doubtful; see the notes after them.", "structure": {"cell": {"a": 7.739, "b": 6.501, "c": 10.308, "alpha": 96.03, "beta": 66.63, "gamma": 84.88}, "sites": [["Cs", "2i", 0.3186, 0.3118, 0.2651], ["Cu", "1a", 0, 0, 0], ["I", "2i", 0.1846, 0.8287, 0.5184], ["I", "2i", 0.2265, 0.5145, 0.6901], ["I", "2i", 0.2288, 0.8101, 0.0896], ["I", "2i", 0.2835, 0.198, 0.8648]], "relaxed_in": "r²SCAN+rVV10", "starting_structure": "a calculated one from the Alexandria database"}, "values": {"magnetic_order": "antiferromagnetic", "kind_of_order_is_decided_in_this_method": true, "net_moment_μB_per_formula_unit": 0.0, "site_moments_μB": {"Cu": [0.3, -0.3], "I3": [0.06, -0.06], "I4": [0.06, -0.06]}, "with_spin_orbit": {"sizes_of_spin_moments_μB": {"Cu": 0.28}}, "without_it_on_the_same_k_points": {"sizes_of_spin_moments_μB": {"Cu": 0.3}}, "list_of_orders": [{"order": "the ground state's order (spins opposed in none of the Cu–Cu pairs at 6.54 Å, all at 7.67 Å and none at 10.17 Å)", "energy_meV_per_magnetic_atom": -63}, {"order": "spins opposed in all of the Cu–Cu pairs at 6.54 Å, all at 7.67 Å and all at 10.17 Å", "energy_meV_per_magnetic_atom": -62}, {"order": "spins opposed in all of the Cu–Cu pairs at 6.54 Å, all at 7.67 Å and none at 10.17 Å", "energy_meV_per_magnetic_atom": -62}, {"order": "spins opposed in none of the Cu–Cu pairs at 6.54 Å, all at 7.67 Å and all at 10.17 Å", "energy_meV_per_magnetic_atom": -61}, {"order": "no moments", "energy_meV_per_magnetic_atom": 0}]}, "ground_state": {"method": "r²SCAN+rVV10", "program": "dft", "energy_above_hull_meV_per_atom": 37}, "notes_on_the_results": {"notes": ["By their coarse meshes of k-points, the list's energies can be several meV off.", "The crystal's relaxation moved far from the starting structure.", "Spins are parallel out to 6.50 Å, and opposed in all of the Cu–Cu pairs at 7.74 Å and in all at 9.65 Å. The spins form alternating (101) layers, 7.2 Å apart.", "This is the lowest state found from 14 collinear starts. The list's distances and energies, per Cu, are from rougher runs with fewer k-points, on the structure relaxed from parallel spins. With the two compared states relaxed and with the full k-points, this state lies 43 meV per Cu below the state without moments. The list leaves out further states, from −28 up. In the list, the state at 0 is a metal."]}}